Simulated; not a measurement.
{"series": "In on Zr's site in different crystals", "what_changes": "the host, in order of its band gap", "about": "These values are gathered from the members' own records, and the series may have further members that aren't given here. A pair of members is compared in the methods that have both. The methods disagree on it if two put it in opposite orders, each by more than any stated margin, and it's otherwise too close to tell if one is within that margin. Signs are counted likewise. A percentage is null where the mean size is within the margin. Agreement between methods doesn't show that they're right.", "quantities": [{"quantity": "the donor level, at which it stops being positive, in eV below the conduction-band bottom", "methods_and_checks": ["Each member is one guest atom in a supercell at one k-point, corrected for the cell's size, and usually by a larger cell in r²SCAN, which in narrow gaps has four. With VASP its structures were searched for in PBEsol and relaxed in r²SCAN, with rVV10 where that is named. The hybrids HSE06 and DD-RSH-CAM, in our DFT code, start mainly from those and from each other's, and r²SCAN's levels are set against HSE06's band edges, so the three aren't independent. Spin–orbit coupling is left out. Where an element has several sites, members may be on different ones. A value that isn't settled is left out, and the members' own records have further doubts. On 104 measured levels r²SCAN was 14% of the gap off on average, which passed our mark. It missed on 3d metals on a site and in Ge. On 105 measured levels HSE06 was 13% of the gap off on average, which passed our mark. It missed on 3d metals on a site, on interstitials and in Ge. On 98 measured levels DD-RSH-CAM was 16% of the gap off on average, which passed our mark. It missed on 3d metals on a site, on interstitials, in Ge, on single acceptors, on interstitial hydrogen and on 3d metals. The tests of the method as it's run here weren't blind: the calculation, and our rules for which values count, were refined after results on those cases had been seen, though nothing was fitted to them. In earlier blind tests against measurement, all three passed our mark on hydrogen and missed it on single donors, and r²SCAN passed it on 3d metals and missed it on single acceptors. A level in the gap is never negative, so the tally of signs says nothing here."], "members": [{"member": "ZrO2 (P2_1/c)", "note": "It is (+1/−1) in each method.", "r²SCAN": 4.4, "HSE06": 4.33, "DD-RSH-CAM": 4.69}, {"member": "HfZrO4 (Cmmm)", "note": "It is (+1/−1) in HSE06. It isn't settled in r²SCAN.", "HSE06": 4.84, "DD-RSH-CAM": 5.34}, {"member": "HfZrO4 (P-1)", "note": "It is (+1/−1) in HSE06 and DD-RSH-CAM. It isn't settled in r²SCAN.", "HSE06": 4.53, "DD-RSH-CAM": 4.9}, {"member": "ZrO2 (Pca2_1)", "note": "It is (+1/−1) in HSE06 and DD-RSH-CAM. It rests on a trapped carrier's orbital in r²SCAN.", "r²SCAN": 4.8, "HSE06": 4.59, "DD-RSH-CAM": 4.87}, {"member": "HfZrO4 (P2_1)", "note": "It is (+1/−1) in HSE06 and DD-RSH-CAM. It rests on a trapped carrier's orbital in r²SCAN.", "r²SCAN": 4.99, "HSE06": 4.81, "DD-RSH-CAM": 5.13}, {"member": "ZrO2 (P4_2/nmc)", "note": "It is (+1/−1) in each method.", "r²SCAN": 4.31, "HSE06": 4.17, "DD-RSH-CAM": 4.47}, {"member": "ZrSiO4 (I4_1/amd)", "note": "It is (+1/−1) in HSE06. None is counted, though there may be one, in r²SCAN.", "HSE06": 5.92, "DD-RSH-CAM": 6.47}], "agreement": {"margin": 0.05, "all methods": {"on_each_member's_sign": {"agree": 7, "disagree": 0}, "on_each_pair's_order": {"agree": 19, "disagree": 0, "too_close_to_tell": 2}}, "DD-RSH-CAM against HSE06": {"on_each_member's_sign": {"agree": 7, "disagree": 0}, "on_each_pair's_order": {"agree": 19, "disagree": 0, "too_close_to_tell": 2}, "mean_difference": 0.383, "mean_absolute_difference_as_percent_of_the_mean_size": 8.1, "mean_absolute_difference_in_changes_between_members_as_percent_of_their_mean_size": 19.2}, "r²SCAN against HSE06": {"on_each_member's_sign": {"agree": 4, "disagree": 0}, "on_each_pair's_order": {"agree": 6, "disagree": 0}, "mean_difference": 0.15, "mean_absolute_difference_as_percent_of_the_mean_size": 3.4, "mean_absolute_difference_in_changes_between_members_as_percent_of_their_mean_size": 21.1}}}, {"quantity": "the acceptor level, at which it turns negative, in eV above the valence-band top", "methods_and_checks": ["Each member is one guest atom in a supercell at one k-point, corrected for the cell's size, and usually by a larger cell in r²SCAN, which in narrow gaps has four. With VASP its structures were searched for in PBEsol and relaxed in r²SCAN, with rVV10 where that is named. The hybrids HSE06 and DD-RSH-CAM, in our DFT code, start mainly from those and from each other's, and r²SCAN's levels are set against HSE06's band edges, so the three aren't independent. Spin–orbit coupling is left out. Where an element has several sites, members may be on different ones. A value that isn't settled is left out, and the members' own records have further doubts. On 104 measured levels r²SCAN was 14% of the gap off on average, which passed our mark. It missed on 3d metals on a site and in Ge. On 105 measured levels HSE06 was 13% of the gap off on average, which passed our mark. It missed on 3d metals on a site, on interstitials and in Ge. On 98 measured levels DD-RSH-CAM was 16% of the gap off on average, which passed our mark. It missed on 3d metals on a site, on interstitials, in Ge, on single acceptors, on interstitial hydrogen and on 3d metals. The tests of the method as it's run here weren't blind: the calculation, and our rules for which values count, were refined after results on those cases had been seen, though nothing was fitted to them. In earlier blind tests against measurement, all three passed our mark on hydrogen and missed it on single donors, and r²SCAN passed it on 3d metals and missed it on single acceptors. A level in the gap is never negative, so the tally of signs says nothing here."], "members": [{"member": "ZrO2 (P2_1/c)", "note": "It is (+1/−1) in each method.", "r²SCAN": 0.81, "HSE06": 0.95, "DD-RSH-CAM": 1.64}, {"member": "HfZrO4 (Cmmm)", "note": "It is (+1/−1) in HSE06. It rests on a trapped carrier's orbital in r²SCAN.", "r²SCAN": 0.63, "HSE06": 0.52, "DD-RSH-CAM": 1.4}, {"member": "HfZrO4 (P-1)", "note": "It is (+1/−1) in HSE06 and DD-RSH-CAM. It rests on a trapped carrier's orbital in r²SCAN.", "r²SCAN": 0.89, "HSE06": 0.91, "DD-RSH-CAM": 1.63}, {"member": "ZrO2 (Pca2_1)", "note": "It is (+1/−1) in HSE06 and DD-RSH-CAM. It rests on a trapped carrier's orbital in r²SCAN.", "r²SCAN": 0.8, "HSE06": 0.93, "DD-RSH-CAM": 1.61}, {"member": "HfZrO4 (P2_1)", "note": "It is (+1/−1) in HSE06 and DD-RSH-CAM. It rests on a trapped carrier's orbital in r²SCAN.", "r²SCAN": 0.84, "HSE06": 0.92, "DD-RSH-CAM": 1.59}, {"member": "ZrO2 (P4_2/nmc)", "note": "It is (+1/−1) in each method.", "r²SCAN": 1.4, "HSE06": 1.54, "DD-RSH-CAM": 2.17}, {"member": "ZrSiO4 (I4_1/amd)", "note": "It is (+1/−1) in HSE06. It rests on a trapped carrier's orbital in r²SCAN.", "r²SCAN": 0.89, "HSE06": 0.53, "DD-RSH-CAM": 1.58}], "agreement": {"margin": 0.05, "all methods": {"on_each_member's_sign": {"agree": 7, "disagree": 0}, "on_each_pair's_order": {"agree": 10, "disagree": 2, "too_close_to_tell": 9}}, "HSE06 against r²SCAN": {"on_each_member's_sign": {"agree": 7, "disagree": 0}, "on_each_pair's_order": {"agree": 10, "disagree": 2, "too_close_to_tell": 9}, "mean_difference": 0.00571, "mean_absolute_difference_as_percent_of_the_mean_size": 15.7, "mean_absolute_difference_in_changes_between_members_as_percent_of_their_mean_size": 82.1}, "DD-RSH-CAM against r²SCAN": {"on_each_member's_sign": {"agree": 7, "disagree": 0}, "on_each_pair's_order": {"agree": 11, "disagree": 1, "too_close_to_tell": 9}, "mean_difference": 0.766, "mean_absolute_difference_as_percent_of_the_mean_size": 85.6, "mean_absolute_difference_in_changes_between_members_as_percent_of_their_mean_size": 22.6}}}, {"quantity": "formation energy from the elements at 0 K, with the Fermi level in mid-gap, in eV", "methods_and_checks": ["The guest comes from its element at 0 K, and any atom that it replaces returns to its own, so no compound limits their chemical potentials. The Fermi level is in the middle of HSE06's gap, and each method has its own lowest charge there. The elements have r²SCAN's structures and magnetic orders in each method, but for weak moments and moves worth under 0.05 eV, and any change that r²SCAN found in a larger supercell is added in each. Unless it's noted otherwise, the r²SCAN and rev-vdW-DF2 values are VASP's, shifted by our DFT code's difference from it on single points in r²SCAN. The HSE06 value comes from the same code and supercells as its levels, with no dispersion forces. The rev-vdW-DF2 value comes from single points in VASP on r²SCAN's structures and spins, at each charge within 0.5 eV of the lowest in r²SCAN. HSE06's and rev-vdW-DF2's formation energies haven't been checked against measurements."], "members": [{"member": "ZrO2 (P2_1/c)", "note": "HSE06's value rests on elemental Zr, and a hybrid is poorly suited to a metal with partly filled d bands.", "r²SCAN": 6.38, "HSE06": 6.63, "rev-vdW-DF2": 6.29}, {"member": "HfZrO4 (Cmmm)", "note": "HSE06's value rests on elemental Zr, and a hybrid is poorly suited to a metal with partly filled d bands.", "r²SCAN": 5.87, "HSE06": 6.12, "rev-vdW-DF2": 5.85}, {"member": "HfZrO4 (P-1)", "note": "HSE06's value rests on elemental Zr, and a hybrid is poorly suited to a metal with partly filled d bands.", "r²SCAN": 6.3, "HSE06": 6.56, "rev-vdW-DF2": 6.27}, {"member": "ZrO2 (Pca2_1)", "note": "HSE06's value rests on elemental Zr, and a hybrid is poorly suited to a metal with partly filled d bands.", "r²SCAN": 6.09, "HSE06": 6.33, "rev-vdW-DF2": 6.0}, {"member": "HfZrO4 (P2_1)", "note": "HSE06's value rests on elemental Zr, and a hybrid is poorly suited to a metal with partly filled d bands.", "r²SCAN": 5.98, "HSE06": 6.25, "rev-vdW-DF2": 5.95}, {"member": "ZrO2 (P4_2/nmc)", "note": "HSE06's value rests on elemental Zr, and a hybrid is poorly suited to a metal with partly filled d bands.", "r²SCAN": 6.22, "HSE06": 6.43, "rev-vdW-DF2": 6.14}, {"member": "ZrSiO4 (I4_1/amd)", "note": "HSE06's value rests on elemental Zr, and a hybrid is poorly suited to a metal with partly filled d bands.", "r²SCAN": 6.37, "HSE06": 6.58, "rev-vdW-DF2": 6.39}], "agreement": {"margin": 0.1, "all methods": {"on_each_member's_sign": {"agree": 7, "disagree": 0}, "on_each_pair's_order": {"agree": 14, "disagree": 0, "too_close_to_tell": 7}}, "HSE06 against r²SCAN": {"on_each_member's_sign": {"agree": 7, "disagree": 0}, "on_each_pair's_order": {"agree": 15, "disagree": 0, "too_close_to_tell": 6}, "mean_difference": 0.241, "mean_absolute_difference_as_percent_of_the_mean_size": 3.9, "mean_absolute_difference_in_changes_between_members_as_percent_of_their_mean_size": 11.5}, "rev-vdW-DF2 against r²SCAN": {"on_each_member's_sign": {"agree": 7, "disagree": 0}, "on_each_pair's_order": {"agree": 15, "disagree": 0, "too_close_to_tell": 6}, "mean_difference": -0.0457, "mean_absolute_difference_as_percent_of_the_mean_size": 0.8, "mean_absolute_difference_in_changes_between_members_as_percent_of_their_mean_size": 20.6}}}]}